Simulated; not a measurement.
{"formula": "Ba6ZrO8", "space_group": "Fm-3m", "property": "Seebeck coefficient against doping and temperature", "of": {"carriers": "electrons"}, "method": {"name": "Boltzmann equation at a constant relaxation time, on r²SCAN's bands with spin–orbit coupling", "program": "The DFT code and BoltzTraP2 26.3.1", "known_error": "In our only tests with gaps over 1 eV in r²SCAN, on three oxides and TiCoSb, whose gaps reach 2.2 eV, it fell short of all 14 measured coefficients, typically by a third."}, "notes": ["BoltzTraP2 interpolated the bands from 37 k-points that symmetry leaves distinct, and misses further points near the edges by about 2 meV.", "Each mass is that of one parabolic band with as many electrons and the same conductivity or Seebeck coefficient.", "While one sign of carrier conducts, the coefficient depends on how the relaxation time changes with energy, and not on its length. The second set of values has scattering in proportion to the density of states, which in doped crystals missed measurements by more, nearly always falling short, and sometimes had the wrong sign.", "Doping only moves the Fermi level in the static crystal's bands, which is crude at 10²¹ per cm³. Phonon drag and polarons are left out, and whether the crystal can be so doped or so heated isn't calculated.", "The remaining notes are on the crystal's structure and ground state.", "The gap in r²SCAN is typically 20 to 30% too narrow, by our tests."], "caution": "Some of these results are doubtful; see the notes after them.", "structure": {"cell": {"a": 10.775}, "sites": [["Ba", "24d", 0, 0.25, 0.25], ["Zr", "4a", 0, 0, 0], ["O", "8c", 0.25, 0.25, 0.25], ["O", "24e", 0.2005, 0, 0]], "relaxed_in": "r²SCAN", "starting_structure": "a calculated one from the Materials Project"}, "values": {"net_doping_per_cm3": [1e+18, 1e+19, 1e+20, 1e+21], "seebeck_coefficient_microvolt_per_K": {"300 K": [-453, -260, -113, -57], "600 K": [-590, -394, -223, -107], "900 K": [-682, -485, -298, -147]}, "seebeck_coefficient_with_scattering_by_density_of_states_microvolt_per_K": {"300 K": [-392, -203, -49, -28], "600 K": [-488, -292, -114, -47], "900 K": [-558, -361, -176, -69]}, "conductivity_over_relaxation_time_1e18_per_ohm_m_s": {"300 K": [0.038, 0.38, 3.6, 32], "600 K": [0.036, 0.36, 3.5, 32], "900 K": [0.034, 0.34, 3.3, 31]}, "fermi_level_above_the_conduction_band_bottom_eV": {"300 K": [-0.07, 0.0, 0.1, 0.29], "600 K": [-0.2, -0.08, 0.06, 0.27], "900 K": [-0.37, -0.19, 0.0, 0.25]}, "conductivity_mass_in_electron_masses": {"300 K": [0.74, 0.74, 0.78, 0.87], "600 K": [0.79, 0.79, 0.81, 0.89], "900 K": [0.84, 0.84, 0.85, 0.91]}, "seebeck_mass_in_electron_masses": {"300 K": [0.73, 0.74, 0.9, 1.9], "600 K": [1.1, 1.1, 1.3, 2.0], "900 K": [1.4, 1.4, 1.6, 2.0]}, "highest_power_factor_over_relaxation_time_1e10_W_per_m_K2_s": {"300 K": 11, "600 K": 37, "900 K": 66}, "doping_at_that_power_factor_per_cm3": {"300 K": 7e+20, "600 K": 1e+21, "900 K": 1e+21}, "seebeck_coefficient_at_that_power_factor_microvolt_per_K": {"300 K": -70, "600 K": -107, "900 K": -147}, "with_a_coefficient_of_at_least_100_microvolt_per_K": {"highest_power_factor_over_relaxation_time_1e10_W_per_m_K2_s": {"300 K": 6.1}, "doping_at_that_power_factor_per_cm3": {"300 K": 2e+20}, "seebeck_coefficient_at_that_power_factor_microvolt_per_K": {"300 K": -100}}, "gap_of_these_bands_eV": 2.95}, "ground_state": {"method": "r²SCAN", "program": "dft", "energy_above_hull_meV_per_atom": 57, "magnetic_order": "none"}, "notes_on_the_results": {"notes": ["The bands have a gap of 2.95 eV, against a gap of 3.02 eV without spin–orbit coupling.", "Within 0.3 eV of their bottom, the conduction bands have minima at Γ (one valley) and at Γ (one valley, shared by 3 bands, 0.15 eV higher).", "The highest power factor is sought among the dopings of 10¹⁷ to 10²¹ per cm³ that give the coefficient the carriers' own sign, and leave the Fermi level within 0.5 eV of the gap. At 600 and 900 K it is still rising at one of those limits. At 300 K its coefficient is under 100 μV/K in size, so the carriers' own conduction of heat would leave a poor thermoelectric."]}, "run_times": {"this_property": ["r²SCAN+SOC single point with band energies, 2 runs (15 atoms, 3×3×3 k-mesh): 10 s (bands at 10 k-points) and 16 s (bands at 49 k-points) on 16 vCPUs (AMD EPYC).", "r²SCAN+SOC single point with band energies (15 atoms, 3×3×3 k-mesh, bands at 2 k-points): 11 s on 4 vCPUs (AMD EPYC).", "BoltzTraP2, band interpolation and Boltzmann transport (15 atoms, 19 bands, 37 irreducible k-points): 7 s on 4 vCPUs (AMD EPYC).", "BoltzTraP2, band interpolation and search for valleys (15 atoms, 19 bands, 37 irreducible k-points): 2 s on 4 vCPUs (AMD EPYC).", "Together these used 8.3 vCPU-minutes."]}}